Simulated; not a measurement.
{"title": "Selective deposition: binding and first reactions of HfCp₂Me₂ [bis(cyclopentadienyl)dimethylhafnium] on amorphous HfO₂ with 6.7 OH per nm²", "notation": "A star marks what is bound to the surface. Cp is cyclopentadienyl and Me is methyl.", "series": [{"series": "Selective deposition: HfCp₂Me₂ [bis(cyclopentadienyl)dimethylhafnium] on each surface", "what_changes": "the surface"}, {"series": "Selective deposition: each precursor on amorphous HfO₂ with 6.7 OH per nm²", "what_changes": "the precursor"}], "method": {"slab": "The slab was cut from a glass that the learned potential PET-MAD-S 1.6 quenched from the melt, and that r²SCAN+rVV10 relaxed to zero stress. Its lower part is held, and carries three split water molecules. That potential placed the water, and annealed the slab, and r²SCAN+rVV10 then chose among several forms. For this record DFT relaxed all but the 49 held atoms of the slab's 105 (Hf₂₈H₁₄O₆₃), in a periodic cell of 11.05 by 10.82 Å at 92° (1.19 nm²) that is 35 Å high.", "dft": "Plane-wave PAW DFT, with a cutoff of 540 eV (around which the plane waves fade out), the Γ point alone, Gaussian smearing of 0.01 eV and a dipole correction. Each gas is one molecule in a box, at the same cutoff. Structures were converged on r²SCAN+rVV10's own forces, to 0.03 eV/Å unless a doubt says otherwise, by our optimiser, in which a learned potential only chooses the next point. Each energy is then a single point with a search for lower electronic states, magnetic ones included. The values in HSE06-D3(BJ), optB88-vdW, rev-vdW-DF2 and ωB97M-V are such single points on r²SCAN+rVV10's structures, and not those methods' own minima or saddles.", "search_for_poses": "Poses of the whole molecule were proposed by the learned potential PET-MAD-S 1.6.0 and another learned potential, from 240 starts and by brief heating. DFT relaxed 6 of the lowest. The bound state is the lowest that stayed whole, of those and of the reactions' own starts, and a lower one may exist.", "search_for_reactions": "The sorts of reaction were chosen by rule, from the molecule's groups and the face's sites. Each was searched with the potential PET-MAD (PET-MAD-S 1.6, learned from r²SCAN without spin), with D3(BJ) added, from many docked starts at a few sites of each kind and from the lowest poses, by climbing from half-made bonds and by driving them. A second search with a learned potential proposed further paths. DFT followed the likeliest paths of the likeliest sorts, going by their tops and by how firmly their products are held. A product is its own path's, and a lower one may lie at another site. A saddle has a negative curvature in DFT, and was followed down on both sides. No barrier was searched for between the gas, the bound state and a path's own start. A lower path, or another reaction altogether, may exist.", "warnings": "The optimiser's points go through the program's interface for dynamics, which can warn of a trajectory's energy whenever the search jumps to an unrelated structure. A real change of electronic state at a given structure shows against its single point, and is then listed as a doubt.", "states": "All of these are r²SCAN+rVV10's, unless a key names another method. An atom's number is its place in the cell, and a bonded neighbour is any atom within about 1.3 times the sum of the covalent radii, which at a saddle can be a mere contact. Energies count from the surface before the step, with any arriving gas far away. An imaginary wavenumber is from DFT's curvature along a direction that the optimiser's model gave, so its size is a lower limit. A slab's gap and edges are those of the whole thin slab at its k-points, surface states and underside included, so they aren't the material's own. Where a molecule has no bound empty level, its LUMO is a state of its box. The dipole is the whole cell's, and is positive where its positive end is on top. Lists of vibrations hold the other atoms still, and so can give a smaller imaginary one. Positions are those of the molecule and the atoms that hold it, with the vacuum along +z."}, "known_errors": ["This method's transition states missed our check against measurements: r²SCAN+rVV10 put 18 of 19, mostly of small molecules on silicon and metals, lower against the gas than experiments do, and was off by 0.38 eV on average (76% of their mean size, or 3.7 decades in a rate at 250 °C), and rev-vdW-DF2 by 0.30 eV (59%). A second check judged r²SCAN+rVV10's mean errors by pass marks that we fixed beforehand. Its measurements are mostly of small molecules, and its desorptions mostly of weakly bound ones, near 200 K. The 55 free-energy barriers to desorption from metals were 22% off, mostly too high, which passes, but is no better than guessing one value for all (rev-vdW-DF2 was 30% off, mostly too low, and misses). Without Au and Ag r²SCAN+rVV10's error is 32%, which would miss. The 31 on bare oxides and graphite were 18% off, which passes (rev-vdW-DF2 was 29% off, and misses). The 20 prefactors of desorption were 1.5 decades off, mostly too high, which only just passes, but is no better than guessing one value for all. The 16 free-energy barriers to a first reaction on metals were 26% off, mostly too low, which misses (rev-vdW-DF2 was 26% off, mostly too low, and misses). The 14 free-energy barriers to a layer's decomposition on metals were 51% off, mostly too high, which misses, and is no better than guessing one value for all (rev-vdW-DF2 was 50% off, and misses). The worst was four times too high, in a perfect layer that left its fragments no free site, and 3 more layers gave no value. The 10 chances that a precursor reacts at a collision were 4.2 decades off, too high in 8, which misses, and is no better than guessing one value for all (rev-vdW-DF2 was 4.0 decades off, too high in 8, and misses). About half of those references are our estimates from the dose that saturates a face, whereas the calculation is for its best site. The 12 chances that H₂ or CH₄ reacts at a collision with a metal were 1.6 decades off, too high in 12, which passes (rev-vdW-DF2 was 1.0 decades off, too high in 10, and passes). The 43 full layers' densities were 27% off, which misses. On metals the outcome was right for 42 of 43 molecules that react on heating, and 18 of 27 that leave whole, which misses. Another 5 of its slowest cases hadn't ended. No rate was checked for a precursor of Mo, Ru or Hf, on a native oxide, or for any precursor on a layer.", "In r²SCAN+rVV10, 39 bound states moved by 0.02 eV on average (1% of the binding), and by 0.2 eV at most. The tops of 34 fastest reactions moved by 0.11 eV (11% of the barrier): four were lower by 0.1 to 0.5 eV, and three were higher, the worst by 0.8 and 1.2 eV. Once a slower reaction's top fell by 0.5 eV, which made it the fastest. Both searches share their potentials and their rules for sites, so they can miss the same path.", "Outside the rates, energies are electronic ones, extrapolated to no smearing, with no zero-point, thermal or entropy terms and no spin–orbit coupling. They hold for this slab and coverage, and the slab's size wasn't varied for this case.", "The face is one ideal slab, without steps, defects or impurities other than any that its description names, and it carries one such molecule in each cell.", "These are calculated steps on ideal slabs, and no forecast of whether or where a film grows, even where the methods agree. A rule that we built on such steps called 22 of 50 published cases of selective deposition rightly (44%), where always saying “no selectivity” gets 25."], "doubts": ["This is one patch of 1.2 nm² of one glass, whose sites differ from each other and from other patches'."], "binding": {"value": {"quantity": "adsorption energy, which is negative where it binds. With its sign turned it's the barrier to desorption, if none lies in the way of adsorption", "eV": {"r²SCAN+rVV10": -1.22, "HSE06-D3(BJ)": -1.51, "optB88-vdW": -1.34, "rev-vdW-DF2": -1.01, "ωB97M-V": -1.31}, "agreement": "The slab's 5 methods with dispersion agree on the sign, and span 0.50 eV, or 41% of r²SCAN+rVV10's value."}, "relaxed_poses_above_the_lowest_in_r²SCAN+rVV10_eV": "0.00, 0.00, 0.00, 0.05, 0.21, 0.71. These are the relaxations' own energies, before any search for a lower magnetic state.", "shortest_distances_Å": {"its C to the face's H": 2.28}, "states": {"the surface alone": {"bonded_neighbours_Å": {"H98": "O97 0.96", "H99": "O72 0.96"}, "bader_charges_e": {"H98": 0.59, "H99": 0.59}, "gap_eV": {"r²SCAN+rVV10": 4.29, "HSE06-D3(BJ)": 5.31}, "band_edges_from_the_vacuum_eV": {"r²SCAN+rVV10": {"highest_filled": -5.69, "lowest_empty": -1.4}, "HSE06-D3(BJ)": {"highest_filled": -6.39, "lowest_empty": -1.07}}, "dipole_e_Å": 0.45}, "the free molecule": {"bonded_neighbours_Å": {"Hf106": "12 C at 2.24 to 2.53", "C118": "H123 1.08, C119 1.41, C117 1.42, Hf106 2.50", "H130": "C127 1.10"}, "bader_charges_e": {"Hf106": 2.17, "C118": -0.17, "H130": -0.03}, "homo_lumo_gap_eV": {"r²SCAN+rVV10": 4.42, "HSE06-D3(BJ)": 5.3}}, "the bound molecule": {"bonded_neighbours_Å": {"H98": "O97 0.97", "H99": "O72 0.97", "Hf106": "12 C at 2.24 to 2.57", "C118": "H123 1.08, C119 1.42, C117 1.42, Hf106 2.48", "H130": "C127 1.10"}, "bader_charges_e": {"H98": 0.6, "H99": 0.59, "Hf106": 2.18, "C118": -0.21, "H130": -0.02, "sum over the atoms from the gas": 0.01}, "gap_eV": {"r²SCAN+rVV10": 4.01, "HSE06-D3(BJ)": 5.1}, "dipole_e_Å": 0.38}}, "vibrations": {"method": "r²SCAN+rVV10, harmonic, with imaginary wavenumbers written as negative", "moving_atoms": "C12H16Hf", "zero_point_energy_less_the_reactants_eV": 0.03, "wavenumbers_per_cm": [3239, 3232, 3229, 3222, 3220, 3215, 3210, 3207, 3189, 3187, 3073, 3072, 3065, 3029, 2988, 2963, 1470, 1468, 1467, 1461, 1460, 1439, 1436, 1431, 1394, 1390, 1388, 1386, 1296, 1281, 1177, 1169, 1149, 1145, 1099, 1090, 1084, 1078, 1043, 1039, 1036, 1029, 947, 931, 929, 915, 866, 864, 862, 860, 854, 842, 832, 828, 826, 811, 649, 637, 631, 626, 625, 613, 524, 496, 473, 416, 307, 294, 291, 283, 266, 264, 245, 226, 209, 184, 166, 140, 137, 84, 71, 59, 48, 40, 40, 27, 20]}, "positions_Å": "O72 -5.93 2.90 17.51; O97 2.49 3.50 17.18; H98 1.81 3.89 17.76; H99 -5.09 2.97 17.98; Hf106 -0.80 2.69 19.66; C107 -0.30 0.31 20.33; C108 -0.55 0.28 18.94; C109 0.48 1.02 18.31; C110 1.38 1.47 19.31; C111 0.89 1.04 20.56; H112 -0.92 -0.15 21.09; H113 -1.37 -0.21 18.44; H114 0.59 1.15 17.24; H115 2.27 2.05 19.14; H116 1.33 1.24 21.52; C117 -2.19 2.97 17.62; C118 -2.99 2.28 18.57; C119 -3.29 3.18 19.63; C120 -2.67 4.41 19.33; C121 -2.00 4.29 18.10; H122 -1.82 2.58 16.69; H123 -3.33 1.26 18.49; H124 -3.86 2.94 20.52; H125 -2.67 5.29 19.97; H126 -1.42 5.07 17.62; C127 0.60 4.45 19.63; H128 1.59 4.27 20.06; H129 0.08 5.13 20.32; H130 0.72 5.04 18.72; C131 -1.30 2.84 21.85; H132 -1.95 2.03 22.22; H133 -1.80 3.78 22.09; H134 -0.38 2.79 22.43"}, "reactions": [{"sort": "exchange of its Me with the face's O–H", "equation": "O–H* + HfCp₂Me₂ → O–Hf(C₅H₅)₂Me* + CH₄", "reacting_bonds": {"where_the_path's_search_began": "at an OH bonded to one Hf, with that group's own hydrogen", "bonds_to_form": ["H104–C131", "Hf106–O103"], "bonds_to_break": ["O103–H104", "Hf106–C131"]}, "outcome": "One saddle was found on the path.", "values": [{"quantity": "barrier, from the bound molecule to the highest saddle", "eV": {"r²SCAN+rVV10": 0.78, "HSE06-D3(BJ)": 1.03, "optB88-vdW": 0.88, "rev-vdW-DF2": 0.74, "ωB97M-V": 0.98}, "agreement": "The slab's 5 methods with dispersion span 0.29 eV, or 37% of r²SCAN+rVV10's value."}, {"quantity": "energy of the highest saddle, from the reactants apart", "eV": {"r²SCAN+rVV10": -0.43, "HSE06-D3(BJ)": -0.48, "optB88-vdW": -0.46, "rev-vdW-DF2": -0.27, "ωB97M-V": -0.33}, "agreement": "The slab's 5 methods with dispersion agree on the sign, and span 0.21 eV, or 49% of r²SCAN+rVV10's value."}, {"quantity": "reaction energy with all the products on the surface, from the reactants apart", "eV": {"r²SCAN+rVV10": -2.68, "HSE06-D3(BJ)": -2.77, "optB88-vdW": -2.78, "rev-vdW-DF2": -2.49, "ωB97M-V": -2.67}, "agreement": "The slab's 5 methods with dispersion agree on the sign, and span 0.29 eV, or 11% of r²SCAN+rVV10's value."}, {"quantity": "reaction energy with the by-product in the gas, from the reactants apart", "eV": {"r²SCAN+rVV10": -2.37, "HSE06-D3(BJ)": -2.41, "optB88-vdW": -2.41, "rev-vdW-DF2": -2.22, "ωB97M-V": -2.33}, "agreement": "The slab's 5 methods with dispersion agree on the sign, and span 0.19 eV, or 8% of r²SCAN+rVV10's value."}, {"quantity": "desorption energy of the by-product, which includes the surface's relaxation afterwards, with no barrier searched for", "eV": {"r²SCAN+rVV10": 0.3, "HSE06-D3(BJ)": 0.36, "optB88-vdW": 0.37, "rev-vdW-DF2": 0.26, "ωB97M-V": 0.34}, "agreement": "The slab's 5 methods with dispersion agree on the sign, and span 0.11 eV, or 37% of r²SCAN+rVV10's value."}], "states": [{"state": "the path's start", "is": "a minimum", "energy_eV": -0.5, "lengths_Å": {"H104–C131": 1.87, "Hf106–O103": 2.29, "O103–H104": 0.98, "Hf106–C131": 2.44}, "bonded_neighbours_Å": {"O103": "H104 0.98, Hf55 2.10, Hf106 2.29", "H104": "O103 0.98", "Hf106": "O103 2.29, 12 C at 2.34 to 2.56", "C131": "H132 1.10, H133 1.10, H134 1.10, Hf106 2.44"}, "bader_charges_e": {"O103": -1.3, "H104": 0.58, "Hf106": 2.22, "C131": -0.43, "sum over the atoms from the gas": -0.01}, "gap_eV": {"r²SCAN+rVV10": 3.32, "HSE06-D3(BJ)": 4.18}, "dipole_e_Å": 0.22}, {"state": "the saddle", "is": "a saddle", "energy_eV": -0.43, "lengths_Å": {"H104–C131": 1.52, "Hf106–O103": 2.18, "O103–H104": 1.11, "Hf106–C131": 2.63}, "angles_deg": {"O103–H104–C131": 169, "Hf106–C131–H104": 54, "H104–O103–Hf106": 72, "C131–Hf106–O103": 65}, "imaginary_wavenumber_per_cm": 505, "bonded_neighbours_Å": {"O103": "H104 1.11, Hf55 2.04, Hf106 2.18", "H104": "O103 1.11, Hf106 2.12", "Hf106": "H104 2.12, O103 2.18, 12 C at 2.31 to 2.63", "C131": "H132 1.09, H133 1.10, H134 1.10, Hf106 2.63"}, "bader_charges_e": {"O103": -1.31, "H104": 0.5, "Hf106": 2.24, "C131": -0.43}, "gap_eV": {"r²SCAN+rVV10": 3.63, "HSE06-D3(BJ)": 4.49}, "dipole_e_Å": 0.47}, {"state": "the path's end", "is": "a minimum", "energy_eV": -2.68, "lengths_Å": {"H104–C131": 1.09, "Hf106–O103": 1.93, "O103–H104": 3.23, "Hf106–C131": 5.07}, "bonded_neighbours_Å": {"O103": "Hf106 1.93, Hf55 2.00", "H104": "C131 1.09", "Hf106": "O103 1.93, 11 C at 2.27 to 2.55", "C131": "H132 1.09, H104 1.09, H134 1.09, H133 1.09"}, "bader_charges_e": {"O103": -1.29, "H104": 0.02, "Hf106": 2.28, "C131": -0.01}, "gap_eV": {"r²SCAN+rVV10": 4.17, "HSE06-D3(BJ)": 4.98}, "dipole_e_Å": 0.51}, {"state": "the surface after the step", "is": "a minimum", "lengths_Å": {"Hf106–O103": 1.93}, "bonded_neighbours_Å": {"O103": "Hf106 1.93, Hf55 2.00", "Hf106": "O103 1.93, 11 C at 2.27 to 2.55"}, "bader_charges_e": {"O103": -1.29, "Hf106": 2.28}, "gap_eV": {"r²SCAN+rVV10": 4.19, "HSE06-D3(BJ)": 4.97}, "band_edges_from_the_vacuum_eV": {"r²SCAN+rVV10": {"highest_filled": -5.46, "lowest_empty": -1.27}, "HSE06-D3(BJ)": {"highest_filled": -5.9, "lowest_empty": -0.93}}, "dipole_e_Å": 0.54}, {"state": "the leaving gas", "is": "a molecule of CH₄", "lengths_Å": {"H104–C131": 1.09}, "bonded_neighbours_Å": {"H104": "C131 1.09", "C131": "H134 1.09, H104 1.09, H132 1.09, H133 1.09"}, "bader_charges_e": {"H104": -0.01, "C131": 0.02}, "homo_lumo_gap_eV": {"r²SCAN+rVV10": 9.74, "HSE06-D3(BJ)": 10.18}}], "vibrations_at_its_top": {"method": "r²SCAN+rVV10, harmonic, with imaginary wavenumbers written as negative", "moving_atoms": "C12H17HfO", "zero_point_energy_less_the_reactants_eV": -0.01, "wavenumbers_per_cm": [3251, 3249, 3242, 3235, 3231, 3227, 3218, 3215, 3214, 3207, 3085, 3056, 3036, 3034, 2968, 2953, 1854, 1479, 1476, 1472, 1471, 1466, 1463, 1462, 1443, 1401, 1399, 1397, 1394, 1291, 1282, 1195, 1154, 1152, 1149, 1121, 1092, 1088, 1084, 1079, 1042, 1040, 1035, 1028, 935, 933, 920, 911, 876, 864, 861, 860, 860, 835, 833, 827, 821, 818, 805, 697, 635, 629, 628, 626, 619, 596, 586, 467, 435, 404, 336, 302, 296, 284, 273, 263, 261, 256, 234, 230, 222, 214, 191, 155, 128, 79, 66, 58, 44, 31, 20, 19, -498]}, "positions_Å": {"the saddle": "Hf55 4.19 4.69 16.78; O103 5.09 5.48 18.43; H104 6.13 5.11 18.58; Hf106 5.60 5.72 20.54; C107 5.87 3.26 21.09; C108 6.23 4.01 22.23; C109 5.05 4.64 22.72; C110 3.99 4.28 21.86; C111 4.50 3.44 20.85; H112 6.55 2.66 20.51; H113 7.21 4.07 22.67; H114 4.98 5.26 23.60; H115 2.97 4.61 21.96; H116 3.93 3.03 20.03; C117 5.69 8.02 21.60; C118 6.66 7.25 22.27; C119 7.66 6.90 21.34; C120 7.34 7.51 20.10; C121 6.12 8.19 20.25; H122 4.78 8.42 22.02; H123 6.63 6.96 23.31; H124 8.54 6.31 21.55; H125 7.90 7.45 19.18; H126 5.60 8.73 19.48; C127 3.48 6.61 20.34; H128 3.00 6.94 21.26; H129 2.81 5.88 19.87; H130 3.53 7.50 19.70; C131 7.52 4.69 19.06; H132 8.12 4.59 19.96; H133 8.07 5.36 18.39; H134 7.52 3.70 18.58", "the surface after the step": "Hf55 4.20 4.67 16.82; O103 4.93 5.36 18.55; Hf106 4.88 5.73 20.44; C107 4.74 3.29 21.06; C108 4.86 3.98 22.29; C109 3.69 4.75 22.47; C110 2.84 4.51 21.36; C111 3.47 3.60 20.50; H112 5.47 2.60 20.65; H113 5.70 3.93 22.96; H114 3.49 5.41 23.30; H115 1.87 4.96 21.21; H116 3.09 3.24 19.56; C117 5.98 7.78 21.49; C118 6.47 6.66 22.19; C119 7.23 5.88 21.27; C120 7.24 6.56 20.03; C121 6.45 7.72 20.16; H122 5.34 8.55 21.90; H123 6.28 6.42 23.22; H124 7.75 4.96 21.50; H125 7.72 6.23 19.12; H126 6.25 8.43 19.37; C127 3.24 7.30 20.30; H128 2.95 7.69 21.28; H129 2.31 6.91 19.86; H130 3.56 8.16 19.71"}}, {"sort": "exchange of its C₅H₅ with the face's O–H", "equation": "O–H* + HfCp₂Me₂ → O–Hf(C₅H₅)Me₂* + CpH", "reacting_bonds": {"where_the_path's_search_began": "at an OH bonded to one Hf, with that group's own hydrogen", "bonds_to_form": ["H104–C111", "Hf106–O103"], "bonds_to_break": ["O103–H104"], "bonds_free_to_break_or_stay": ["Hf106–C107", "Hf106–C108", "Hf106–C109", "Hf106–C110", "Hf106–C111"]}, "outcome": "Two saddles were found on the path.", "values": [{"quantity": "barrier, from the bound molecule to the highest saddle", "eV": {"r²SCAN+rVV10": 1.19, "HSE06-D3(BJ)": 1.37, "optB88-vdW": 1.24, "rev-vdW-DF2": 1.24, "ωB97M-V": 1.36}, "agreement": "The slab's 5 methods with dispersion span 0.18 eV, or 15% of r²SCAN+rVV10's value."}, {"quantity": "energy of the highest saddle, from the reactants apart", "eV": {"r²SCAN+rVV10": -0.03, "HSE06-D3(BJ)": -0.14, "optB88-vdW": -0.09, "rev-vdW-DF2": 0.23, "ωB97M-V": 0.05}, "agreement": "The slab's 5 methods with dispersion disagree on the sign, and span 0.37 eV."}, {"quantity": "reaction energy with all the products on the surface, from the reactants apart", "eV": {"r²SCAN+rVV10": -1.03, "HSE06-D3(BJ)": -1.2, "optB88-vdW": -1.1, "rev-vdW-DF2": -0.74, "ωB97M-V": -1.06}, "agreement": "The slab's 5 methods with dispersion agree on the sign, and span 0.46 eV, or 45% of r²SCAN+rVV10's value."}, {"quantity": "reaction energy with the by-product in the gas, from the reactants apart", "eV": {"r²SCAN+rVV10": -0.52, "HSE06-D3(BJ)": -0.62, "optB88-vdW": -0.53, "rev-vdW-DF2": -0.32, "ωB97M-V": -0.54}, "agreement": "The slab's 5 methods with dispersion agree on the sign, and span 0.30 eV, or 58% of r²SCAN+rVV10's value."}, {"quantity": "desorption energy of the by-product, which includes the surface's relaxation afterwards, with no barrier searched for", "eV": {"r²SCAN+rVV10": 0.51, "HSE06-D3(BJ)": 0.58, "optB88-vdW": 0.57, "rev-vdW-DF2": 0.43, "ωB97M-V": 0.53}, "agreement": "The slab's 5 methods with dispersion agree on the sign, and span 0.15 eV, or 29% of r²SCAN+rVV10's value."}], "states": [{"state": "saddle 1", "is": "a saddle", "energy_eV": -0.03, "lengths_Å": {"H104–C111": 2.66, "Hf106–O103": 2.23, "O103–H104": 0.97, "Hf106–C107": 3.11, "Hf106–C108": 2.5, "Hf106–C109": 2.48, "Hf106–C110": 3.08, "Hf106–C111": 3.44}, "angles_deg": {"O103–H104–C111": 96, "Hf106–C111–H104": 47, "H104–O103–Hf106": 97, "C107–Hf106–O103": 71, "C108–Hf106–O103": 97, "C109–Hf106–O103": 95, "C110–Hf106–O103": 69, "C111–Hf106–O103": 58}, "imaginary_wavenumber_per_cm": 37, "bonded_neighbours_Å": {"O103": "H104 0.97, Hf55 2.11, Hf106 2.23", "H104": "O103 0.97", "Hf106": "O103 2.23, 9 C at 2.30 to 2.58", "C107": "H112 1.08, C111 1.40, C108 1.41", "C108": "H113 1.08, C107 1.41, C109 1.43, Hf106 2.50", "C109": "H114 1.08, C110 1.41, C108 1.43, Hf106 2.48", "C110": "H115 1.08, C111 1.40, C109 1.41", "C111": "H116 1.08, C107 1.40, C110 1.40"}, "bader_charges_e": {"O103": -1.28, "H104": 0.57, "Hf106": 2.27, "C107": -0.09, "C108": -0.22, "C109": -0.23, "C110": -0.09, "C111": -0.06}, "gap_eV": {"r²SCAN+rVV10": 3.53, "HSE06-D3(BJ)": 4.41}, "dipole_e_Å": 0.03}, {"state": "the path's end", "is": "a minimum", "energy_eV": -1.03, "lengths_Å": {"H104–C111": 1.1, "Hf106–O103": 1.91, "O103–H104": 3.93, "Hf106–C107": 5.67, "Hf106–C108": 5.53, "Hf106–C109": 4.86, "Hf106–C110": 4.63, "Hf106–C111": 5.85}, "bonded_neighbours_Å": {"O103": "Hf106 1.91, Hf55 2.01", "H104": "C111 1.10", "Hf106": "O103 1.91, O100 2.14, C127 2.31, C131 2.43, C118 2.54, C117 2.55, C121 2.56, C119 2.57, C120 2.58", "C107": "H112 1.08, C108 1.35, C111 1.49", "C108": "H113 1.08, C107 1.35, C109 1.46", "C109": "H114 1.08, C110 1.35, C108 1.46", "C110": "H115 1.08, C109 1.35, C111 1.49", "C111": "H116 1.10, H104 1.10, C110 1.49, C107 1.49"}, "bader_charges_e": {"O103": -1.27, "H104": 0.08, "Hf106": 2.41, "C107": -0.06, "C108": -0.05, "C109": -0.07, "C110": -0.05, "C111": -0.01}, "gap_eV": {"r²SCAN+rVV10": 3.83, "HSE06-D3(BJ)": 4.75}, "dipole_e_Å": 0.39, "other_bonds_since_the_reactants": "Hf71–C131 and O100–Hf106 formed"}, {"state": "the surface after the step", "is": "a minimum", "lengths_Å": {"Hf106–O103": 1.91}, "bonded_neighbours_Å": {"O103": "Hf106 1.91, Hf55 2.01", "Hf106": "O103 1.91, O100 2.15, C127 2.32, C131 2.44, C118 2.53, C117 2.54, C121 2.55, C119 2.56, C120 2.57"}, "bader_charges_e": {"O103": -1.27, "Hf106": 2.41}, "gap_eV": {"r²SCAN+rVV10": 4.1, "HSE06-D3(BJ)": 4.96}, "band_edges_from_the_vacuum_eV": {"r²SCAN+rVV10": {"highest_filled": -5.65, "lowest_empty": -1.55}, "HSE06-D3(BJ)": {"highest_filled": -6.17, "lowest_empty": -1.21}}, "dipole_e_Å": 0.36, "other_bonds_since_the_reactants": "Hf71–C131, Hf71–H134 and O100–Hf106 formed"}]}, {"sort": "scission of its Hf–Me bond", "equation": "HfCp₂Me₂ → Hf(C₅H₅)₂Me* + Me*", "reacting_bonds": {"where_the_path's_search_began": "with the molecule's Hf brought to an OH bonded to one Hf, and its C to a Hf atom bonded to six O", "bonds_to_form": ["Hf106–O100", "C127–Hf73"], "bonds_to_break": ["Hf106–C127"]}, "outcome": "One saddle was found on the path. Another proposed path has a saddle 0.22 eV lower in r²SCAN+rVV10, but was passed over, as its product was poorer or its other stages higher or not found.", "values": [{"quantity": "barrier, from the bound molecule to the highest saddle", "eV": {"r²SCAN+rVV10": 1.28, "HSE06-D3(BJ)": 1.39, "optB88-vdW": 1.42, "rev-vdW-DF2": 1.38, "ωB97M-V": 1.31}, "agreement": "The slab's 5 methods with dispersion span 0.14 eV, or 11% of r²SCAN+rVV10's value."}, {"quantity": "energy of the highest saddle, from the reactants apart", "eV": {"r²SCAN+rVV10": 0.07, "HSE06-D3(BJ)": -0.11, "optB88-vdW": 0.09, "rev-vdW-DF2": 0.37, "ωB97M-V": 0.0}, "agreement": "The slab's 5 methods with dispersion disagree on the sign, and span 0.48 eV, about a value near zero."}, {"quantity": "reaction energy with all the products on the surface, from the reactants apart", "eV": {"r²SCAN+rVV10": -1.03, "HSE06-D3(BJ)": -1.24, "optB88-vdW": -1.03, "rev-vdW-DF2": -0.71, "ωB97M-V": -1.15}, "agreement": "The slab's 5 methods with dispersion agree on the sign, and span 0.53 eV, or 51% of r²SCAN+rVV10's value."}], "states": [{"state": "the saddle", "is": "a saddle", "energy_eV": 0.07, "lengths_Å": {"Hf106–O100": 2.34, "C127–Hf73": 2.52, "Hf106–C127": 2.72}, "angles_deg": {"C127–Hf106–O100": 73, "Hf106–C127–Hf73": 141}, "imaginary_wavenumber_per_cm": 341, "bonded_neighbours_Å": {"Hf73": "O59 2.04, O76 2.09, O63 2.09, O77 2.15, O66 2.23, O67 2.30, C127 2.52", "O100": "H101 0.97, Hf71 2.13, Hf106 2.34", "Hf106": "12 C at 2.32 to 2.72, O100 2.34", "C127": "H128 1.07, H130 1.08, H129 1.08, Hf73 2.52, Hf106 2.72"}, "bader_charges_e": {"Hf73": 2.67, "O100": -1.3, "Hf106": 2.21, "C127": -0.56, "sum over the atoms from the gas": 0.07}, "gap_eV": {"r²SCAN+rVV10": 3.37, "HSE06-D3(BJ)": 4.05}, "dipole_e_Å": 0.65}, {"state": "the path's end", "is": "a minimum", "energy_eV": -1.03, "lengths_Å": {"Hf106–O100": 2.09, "C127–Hf73": 2.32, "Hf106–C127": 4.93}, "bonded_neighbours_Å": {"Hf73": "O76 2.06, O63 2.07, O59 2.11, O77 2.16, O66 2.25, O67 2.40, C127 2.32", "O100": "H101 1.01, Hf106 2.09, Hf71 2.19", "Hf106": "O100 2.09, 11 C at 2.26 to 2.54", "C127": "H129 1.10, H128 1.10, H130 1.10, Hf73 2.32"}, "bader_charges_e": {"Hf73": 2.66, "O100": -1.33, "Hf106": 2.27, "C127": -0.45, "sum over the atoms from the gas": 0.08}, "gap_eV": {"r²SCAN+rVV10": 3.08, "HSE06-D3(BJ)": 4.05}, "dipole_e_Å": 0.77}]}], "rates": {"about": "Rates are by transition-state theory, from each named method's energies on r²SCAN+rVV10's structures, with a value for each temperature. The spread is the range of the methods' logarithms. rev-vdW-DF2 and optB88-vdW are close kin, so their agreement shows little. Gases are ideal, with their translation, rigid rotation, symmetry number and spin. Calculated vibrations are r²SCAN+rVV10's harmonic ones, of the whole molecule and of the surface's light atoms that it engages. A small imaginary one counts as real, and any under 50 cm⁻¹ is raised to that. Estimated vibrations come from a rule of ours, which turns a gas's rigid motions into soft vibrations and is fitted to calculated ones, so their prefactors are only typical ones. On 919 calculated states, most of them outside that fit, it misses the free energy's thermal part by 12% on average (about 13-fold in a rate at 280 °C), and by far more with bulky ligands, so it's shifted to match a like calculated state where there is one. Every site is taken to cover 0.2 nm², to match the calculated one, to ignore its neighbours and to trap each molecule that strikes it while it's empty. Desorption follows from that by detailed balance. “At once” marks a constant over kT/h, about 10¹³ s⁻¹, where this theory fails and no spread is given. A reaction's rate is how fast an unreacted site is converted for good, if that were its only reaction. A product can fall back until its by-product leaves, or until a further step uses it up, which is assumed to take a second. Only the time that a site spends unreacted is counted, so a rate can exceed that step's. The rate includes the wait for a molecule, so it can't exceed the collisions, and methods that all reach that limit may still differ on the barrier. Tunnelling, other conformers and a weakly bound molecule's free gliding are left out, so the spread isn't the whole error. These are single steps on an ideal face, and not rates of growth.", "celsius": [150, 250, 350, 450], "gas_pressure_Pa": 10, "log10_collisions_with_a_site_per_second": [4.1, 4.1, 4.1, 4.0], "the_whole_molecule": {"vibrations": "calculated", "entropy_of_adsorption_J_per_mol_K_at_250_C_and_1_bar": -190, "desorption": {"log10_prefactor_per_second_at_250_C": 17.8, "arrhenius_activation_energy_eV_at_250_C": {"r²SCAN+rVV10": 1.1, "rev-vdW-DF2": 0.9, "optB88-vdW": 1.22, "HSE06-D3(BJ)": 1.39, "ωB97M-V": 1.2}, "log10_rate_constant_per_second": {"r²SCAN+rVV10": [4.6, 7.1, 8.8, 10.0], "rev-vdW-DF2": [7.1, 9.1, 10.5, 11.5], "optB88-vdW": [3.2, 6.0, 7.9, 9.2], "HSE06-D3(BJ)": [1.2, 4.4, 6.5, 8.0], "ωB97M-V": [3.5, 6.2, 8.1, 9.4], "spread": [5.9, 4.7, 4.0, 3.5]}}, "log10_share_of_sites_taken_if_it_did_not_react": {"r²SCAN+rVV10": [-0.6, -3.0, -4.8, -6.0], "rev-vdW-DF2": [-2.9, -5.0, -6.4, -7.4], "optB88-vdW": [0.0, -1.9, -3.8, -5.2], "HSE06-D3(BJ)": [0.0, -0.4, -2.4, -4.0], "ωB97M-V": [-0.1, -2.1, -4.0, -5.3], "spread": [2.9, 4.6, 4.0, 3.4]}}, "reactions": [{"equation": "O–H* + HfCp₂Me₂ → O–Hf(C₅H₅)₂Me* + CH₄", "vibrations": "calculated", "over_its_transition_state_from_the_bound_molecule": {"log10_prefactor_per_second_at_250_C": 11.3, "arrhenius_activation_energy_eV_at_250_C": {"r²SCAN+rVV10": 0.71, "rev-vdW-DF2": 0.67, "optB88-vdW": 0.81, "HSE06-D3(BJ)": 0.96, "ωB97M-V": 0.91}, "log10_rate_constant_per_second": {"r²SCAN+rVV10": [2.8, 4.4, 5.5, 6.3], "rev-vdW-DF2": [3.3, 4.8, 5.8, 6.6], "optB88-vdW": [1.7, 3.5, 4.8, 5.6], "HSE06-D3(BJ)": [-0.2, 2.0, 3.5, 4.6], "ωB97M-V": [0.4, 2.5, 3.9, 4.9], "spread": [3.5, 2.8, 2.3, 2.0]}}, "log10_reverse_rate_constant_per_second": {"r²SCAN+rVV10": [-15.8, -10.9, -7.6, -5.2], "rev-vdW-DF2": [-15.5, -10.7, -7.4, -5.0], "optB88-vdW": [-16.8, -11.7, -8.3, -5.8], "HSE06-D3(BJ)": [-16.3, -11.4, -8.0, -5.6], "ωB97M-V": [-16.9, -11.9, -8.4, -5.9], "spread": [1.4, 1.2, 1.0, 0.9]}, "desorption_of_its_by_product": {"log10_prefactor_per_second_at_250_C": 12.9, "arrhenius_activation_energy_eV_at_250_C": {"r²SCAN+rVV10": 0.2, "rev-vdW-DF2": 0.16, "optB88-vdW": 0.27, "HSE06-D3(BJ)": 0.25, "ωB97M-V": 0.23}, "log10_rate_constant_per_second": {"r²SCAN+rVV10": [10.6, 11.0, 11.3, 11.5], "rev-vdW-DF2": [11.0, 11.4, 11.7, 11.8], "optB88-vdW": [9.8, 10.4, 10.8, 11.0], "HSE06-D3(BJ)": [9.9, 10.5, 10.9, 11.1], "ωB97M-V": [10.1, 10.7, 11.0, 11.3], "spread": [1.2, 1.0, 0.9, 0.8]}}, "log10_chance_that_a_colliding_molecule_reacts_before_it_leaves": {"r²SCAN+rVV10": [-1.8, -2.7, -3.3, -3.7], "rev-vdW-DF2": [-3.8, -4.3, -4.7, -4.9], "optB88-vdW": [-1.5, -2.5, -3.1, -3.6], "HSE06-D3(BJ)": [-1.3, -2.3, -3.0, -3.4], "ωB97M-V": [-3.0, -3.7, -4.2, -4.5], "spread": [2.5, 2.0, 1.7, 1.5]}, "log10_rate_per_site_per_second_if_it_were_the_only_reaction": {"r²SCAN+rVV10": [2.2, 1.4, 0.7, 0.3], "rev-vdW-DF2": [0.4, -0.2, -0.6, -0.9], "optB88-vdW": [1.6, 1.6, 0.9, 0.5], "HSE06-D3(BJ)": [-0.2, 1.6, 1.1, 0.6], "ωB97M-V": [0.3, 0.4, -0.1, -0.4], "spread": [2.4, 1.8, 1.7, 1.5]}}, {"equation": "O–H* + HfCp₂Me₂ → O–Hf(C₅H₅)Me₂* + CpH", "vibrations": "calculated and estimated", "over_its_transition_state_from_the_bound_molecule": {"log10_prefactor_per_second_at_250_C": 11.3, "log10_rate_constant_per_second": {"r²SCAN+rVV10": [-2.7, 0.0, 1.8, 3.1], "rev-vdW-DF2": [-3.3, -0.5, 1.4, 2.7], "optB88-vdW": [-3.4, -0.6, 1.3, 2.7], "HSE06-D3(BJ)": [-4.9, -1.8, 0.3, 1.8], "ωB97M-V": [-4.7, -1.7, 0.4, 1.9], "spread": [2.2, 1.8, 1.5, 1.3]}}, "log10_rate_per_site_per_second_if_it_were_the_only_reaction": {"r²SCAN+rVV10": [-3.3, -3.1, -3.0, -2.9], "rev-vdW-DF2": [-6.2, -5.5, -5.1, -4.7], "optB88-vdW": [-3.4, -2.5, -2.5, -2.5], "HSE06-D3(BJ)": [-4.9, -2.2, -2.1, -2.2], "ωB97M-V": [-4.8, -3.8, -3.6, -3.4], "spread": [2.9, 3.3, 3.0, 2.5]}}, {"equation": "HfCp₂Me₂ → Hf(C₅H₅)₂Me* + Me*", "note": "By r²SCAN+rVV10 at 250 °C its product mostly falls back, so its rate rests on the assumed further step, and would be higher if that is quicker.", "vibrations": "calculated and estimated", "over_its_transition_state_from_the_bound_molecule": {"log10_prefactor_per_second_at_250_C": 11.3, "log10_rate_constant_per_second": {"r²SCAN+rVV10": [-3.8, -0.9, 1.0, 2.4], "rev-vdW-DF2": [-5.0, -1.9, 0.2, 1.8], "optB88-vdW": [-5.5, -2.3, -0.1, 1.5], "HSE06-D3(BJ)": [-5.1, -2.0, 0.1, 1.7], "ωB97M-V": [-4.2, -1.2, 0.8, 2.2], "spread": [1.7, 1.4, 1.1, 0.9]}}, "log10_rate_per_site_per_second_if_it_were_the_only_reaction": {"r²SCAN+rVV10": [-4.5, -6.1, -7.6, -8.7], "rev-vdW-DF2": [-8.1, -9.1, -10.2, -11.0], "optB88-vdW": [-5.6, -6.1, -7.7, -8.8], "HSE06-D3(BJ)": [-5.2, -4.3, -6.0, -7.3], "ωB97M-V": [-4.3, -4.9, -6.6, -7.9], "spread": [3.8, 4.8, 4.2, 3.7]}}]}, "run_times": ["placing of the adsorbate's starts, by geometry alone: 6 s on 4 vCPUs (Intel Xeon).", "relaxations with a learned potential, and not DFT, 2 runs (134 atoms): 1 to 56 s each on one shared H100.", "anneals by molecular dynamics, and relaxations with a learned potential, and not DFT, 4 runs (123 to 134 atoms): 15 to 44 s each on one shared H100.", "search for poses with the learned potential PET-MAD-S 1.6.0 and D3 (134 atoms): 1,578 s on 16 vCPUs (AMD EPYC).", "r²SCAN+rVV10 relaxation, with the learned potential PET-MAD choosing the steps, 16 runs (105 to 134 atoms): 51 to 166 s each on 16 vCPUs (AMD EPYC, Intel Xeon).", "r²SCAN+rVV10 single point, with a search for lower electronic states, 22 runs (105 to 134 atoms): 91 to 452 s each on 16 vCPUs (AMD EPYC, Intel Xeon).", "r²SCAN+rVV10 relaxation of a molecule in the DFT code, with the learned potential PET-MAD choosing the steps (29 atoms): 43 s on 16 vCPUs (AMD EPYC).", "r²SCAN+rVV10 single point of a molecule in the DFT code, with a search for lower electronic states (29 atoms): 41 s on 16 vCPUs (AMD EPYC).", "search for the step's paths with the learned potential PET-MAD and D3(BJ), 3 runs (134 atoms): 4,453 to 9,462 s each on 16 vCPUs (AMD EPYC).", "first guesses at the step's saddles with the learned potential PET-MAD and D3(BJ), 3 runs (134 atoms): 486 to 678 s each on 16 vCPUs (AMD EPYC).", "searches for saddles and their ends with a learned potential, and not DFT, 9 runs (134 atoms): 31 to 538 s each on one shared H100.", "turning groups about their bonds, with no energies, 3 runs: 3 s each on 4 vCPUs (AMD EPYC).", "checks of the proposed structures with the learned potential PET-MAD and D3(BJ), 3 runs (134 atoms): 500 to 3,129 s each on 8 vCPUs (AMD EPYC).", "r²SCAN+rVV10 search for saddles and their ends in the DFT code, with the learned potential PET-MAD choosing the steps, 3 runs (134 atoms): 1,986 to 2,185 s each on 16 vCPUs (AMD EPYC).", "r²SCAN+rVV10 relaxation of a molecule in the DFT code, with the learned potential PET-MAD choosing the steps, 2 runs (5 to 11 atoms): 17 to 38 s each on 8 vCPUs (AMD EPYC).", "r²SCAN+rVV10 single point of a molecule in the DFT code, with a search for lower electronic states, 2 runs (5 to 11 atoms): 20 to 63 s each on 8 vCPUs (AMD EPYC).", "rev-vdW-DF2 single point of a molecule in the DFT code, with a search for lower electronic states (29 atoms): 24 s on 16 vCPUs (AMD EPYC).", "optB88-vdW single point of a molecule in the DFT code, with a search for lower electronic states (29 atoms): 30 s on 16 vCPUs (AMD EPYC).", "HSE06-D3(BJ) single point of a molecule in the DFT code, with a search for lower electronic states (29 atoms): 14 s on one H200.", "ωB97M-V single point of a molecule in the DFT code, with a search for lower electronic states (29 atoms): 17 s on one H200.", "rev-vdW-DF2 single point of a molecule in the DFT code, with a search for lower electronic states, 2 runs (5 to 11 atoms): 24 to 49 s each on 8 vCPUs (AMD EPYC, Intel Xeon).", "optB88-vdW single point of a molecule in the DFT code, with a search for lower electronic states, 2 runs (5 to 11 atoms): 16 to 52 s each on 8 vCPUs (AMD EPYC, Intel Xeon).", "HSE06-D3(BJ) single point of a molecule in the DFT code, with a search for lower electronic states, 2 runs (5 to 11 atoms): 18 to 63 s each on 8 vCPUs (AMD EPYC, Intel Xeon).", "ωB97M-V single point of a molecule in the DFT code, with a search for lower electronic states, 2 runs (5 to 11 atoms): 67 to 163 s each on 8 vCPUs (AMD EPYC, Intel Xeon).", "rev-vdW-DF2 single point, with a search for lower electronic states, 2 runs (105 to 134 atoms): 53 to 82 s each on 16 vCPUs (AMD EPYC).", "optB88-vdW single point, with a search for lower electronic states, 2 runs (105 to 134 atoms): 46 to 110 s each on 16 vCPUs (AMD EPYC).", "HSE06-D3(BJ) single point, with a search for lower electronic states, 2 runs (105 to 134 atoms): 24 to 30 s each on one H200.", "ωB97M-V single point, with a search for lower electronic states (105 atoms): 50 s on one H200.", "rev-vdW-DF2 single points on 4 structures in the DFT code, with a search for lower electronic states (134 atoms): 410 s on 16 vCPUs (AMD EPYC).", "optB88-vdW single points on 4 structures in the DFT code, with a search for lower electronic states (134 atoms): 395 s on 16 vCPUs (AMD EPYC).", "HSE06-D3(BJ) single points on 4 structures in the DFT code, with a search for lower electronic states (134 atoms): 93 s on one H200.", "ωB97M-V single points on 4 structures in the DFT code, with a search for lower electronic states (134 atoms): 219 s on one H200.", "r²SCAN+rVV10 search for saddles and their ends in the DFT code, with the learned potential PET-MAD choosing the steps (134 atoms): 242 s on one H100.", "r²SCAN+rVV10 search for saddles and their ends in the DFT code, with the learned potential PET-MAD choosing the steps (134 atoms): 524 s on one H200.", "rev-vdW-DF2 single points on 6 structures in the DFT code, with a search for lower electronic states (134 atoms): 508 s on 16 vCPUs (AMD EPYC).", "optB88-vdW single points on 6 structures in the DFT code, with a search for lower electronic states (134 atoms): 665 s on 16 vCPUs (AMD EPYC).", "HSE06-D3(BJ) single points on 6 structures in the DFT code, with a search for lower electronic states (134 atoms): 119 s on one H200.", "ωB97M-V single points on 6 structures in the DFT code, with a search for lower electronic states (134 atoms): 306 s on one H200.", "rev-vdW-DF2 single points on 3 structures in the DFT code, with a search for lower electronic states (134 atoms): 251 s on 16 vCPUs (AMD EPYC).", "optB88-vdW single points on 3 structures in the DFT code, with a search for lower electronic states (134 atoms): 539 s on 16 vCPUs (Intel Xeon).", "HSE06-D3(BJ) single points on 3 structures in the DFT code, with a search for lower electronic states (134 atoms): 75 s on one H200.", "ωB97M-V single points on 3 structures in the DFT code, with a search for lower electronic states (134 atoms): 153 s on one H200.", "r²SCAN+rVV10 force constants by finite differences in the DFT code, 13 runs (29 to 134 atoms): 168 to 2,251 s each on 16 vCPUs (AMD EPYC, Intel Xeon).", "ωB97M-V single point, with a search for lower electronic states (134 atoms): 68 s on one H100.", "r²SCAN+rVV10 force constants by finite differences in the DFT code (5 atoms): 107 s on 8 vCPUs (AMD EPYC)."]}